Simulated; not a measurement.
{"material": "amorphous As₃₃Sb₂₆Se₄₁", "family": "selector and phase-change alloys", "design": {"base": "Se", "second": "Sb", "second_percent": 26, "third": "As", "third_percent": 33, "fourth": null, "fourth_percent": 0}, "nominal_atomic_percent": {"As": 33.0, "Sb": 26.0, "Se": 41.0}, "method": "One cell of this glass, which learned potentials quenched from the melt and DFT then relaxed. One cell's values scatter about the glass's. The melts were cooled under a load, which was chosen to bring six trial glasses near their measured densities. So fast a quench leaves more disorder than a real glass has, and the composition may really crystallise or unmix. VASP then calculated the cells in r²SCAN+rVV10 at one k-point, without spin. A cell counts as relaxed if no force is over 0.15 eV/Å. A learned potential proposes how the ions follow a strain or a field, and directions in which it slides are pinned. That can leave one cell's modulus a fifth too high. The moduli are Voigt's averages, an upper bound. Neighbours are counted within 0.4 Å of the sum of their covalent radii but not across four-membered rings, and their means are over the atoms. The mean bond length averages each kind of bond's median. The formation energy is from the elements' crystals and molecules, whose runs had their own cutoff and k-meshes, with no correction. The electrons' responses are plain r²SCAN's. The spectrum is of independent electrons on a finer mesh, with the empty bands raised by HSE06's shift. Tauc's line is fitted where α is 100,000 to 400,000 per cm. The index is at 1550 nm, from that spectrum alone. The index leaves out the defects' absorption, below the Tauc gap or under 0.25 eV in r²SCAN. A nearly gapless cell's index can be a fifth from the others'.", "check_against_measurements": {"summary": "Against measurements on chalcogenide films and glasses, this method's mean error, and its root-mean-square error in a change, were: density 3% low and 4% (32 cases, and 1 with no value); Young's modulus 14% low and 20% (32 cases); index 7% high and 11% (18 cases); dielectric constant κ 4% high and 24% (8 cases, and 2 with no value); Tauc gap 22% low and 29% (27 cases). Over amorphous materials of all sorts, they were 1% high and 2% for 50 bond lengths, and 1% high and 13% for 53 coordination numbers. Between like materials the Tauc gap did no better than predicting no change. There were too few cases to judge dielectric constant κ. No formation energy or thermal conductivity was compared.", "properties": {"density": {"bar": "met", "least_change_taken_as_resolved": "10%"}, "Young's modulus": {"bar": "missed, with an error in a change of 20%, against a bar of 13% and 44% for predicting no change", "least_change_taken_as_resolved": "22%"}, "refractive index": {"bar": "missed, with an error in a change of 11%, against a bar of 3.5% and 22% for predicting no change", "least_change_taken_as_resolved": "13%"}, "mean bond length": {"bar": "missed, with an error in a change of 2.7% among films, against a bar of 2% and 22% for predicting no change", "least_change_taken_as_resolved": "4%"}, "mean coordination number": {"bar": "missed, with an error in a change of 13% (15% among films), against a bar of 10% and 69% for predicting no change", "least_change_taken_as_resolved": "17%"}}, "failed": {"Tauc gap, between like materials": "an error in a change of 29%, against a bar of 9% and 24% for predicting no change"}}, "atoms_in_the_cell": {"As": 34, "Sb": 26, "Se": 42}, "density_g_per_cm3": 5.095, "youngs_modulus_gpa": 21.17, "mean_coordination": 2.667, "mean_bond_length_angstrom": 2.586, "formation_energy_ev_per_atom": -0.05, "static_dielectric_constant": 22.648, "refractive_index": 3.767, "tauc_gap_ev": 0.942, "bulk_modulus_gpa": 18.617, "shear_modulus_gpa": 8.077, "electronic_dielectric_constant": 12.591, "hse06_gap_between_levels_at_gamma_ev": 0.922, "failures": [], "structure_from_the_learned_potential": {"cubic_cell_side_angstrom": 14.356, "positions_angstrom": {"As": [[14.179, 5.641, 11.133], [14.271, 6.95, 13.28], [10.087, 13.198, 11.077], [1.367, 1.149, 1.446], [13.786, 1.845, 4.693], [2.091, 12.72, 4.127], [7.884, 2.441, 1.836], [1.482, 3.343, 0.202], [12.228, 10.793, 9.744], [0.623, 0.682, 12.117], [13.846, 2.542, 13.322], [12.78, 5.515, 0.296], [8.651, 12.452, 2.83], [7.269, 10.271, 12.674], [5.422, 4.355, 0.506], [13.307, 1.162, 0.99], [7.535, 5.475, 13.986], [10.551, 10.808, 11.605], [0.174, 4.687, 1.839], [10.486, 1.616, 9.289], [5.976, 2.661, 4.977], [9.238, 3.758, 0.213], [12.274, 13.3, 9.796], [11.067, 2.213, 11.642], [7.032, 4.217, 3.344], [1.489, 3.291, 5.224], [11.149, 0.073, 12.928], [8.59, 7.684, 10.346], [13.183, 13.337, 12.091], [8.435, 10.149, 10.488], [8.421, 12.3, 13.463], [8.738, 2.45, 12.484], [5.979, 1.856, 9.265], [12.872, 2.969, 2.614]], "Sb": [[5.073, 13.807, 12.463], [5.115, 3.744, 11.031], [2.773, 6.685, 6.638], [3.636, 5.78, 13.451], [4.659, 11.675, 9.027], [8.274, 3.19, 8.86], [1.666, 13.7, 7.862], [12.218, 3.503, 8.41], [8.95, 12.388, 8.202], [3.688, 9.313, 14.131], [2.291, 10.511, 5.774], [9.52, 10.675, 1.024], [12.944, 8.589, 5.604], [2.918, 7.734, 10.541], [1.757, 3.676, 8.94], [6.817, 5.102, 6.984], [6.648, 7.826, 2.875], [3.2, 4.03, 3.091], [9.556, 1.848, 3.832], [5.499, 11.485, 3.672], [12.007, 7.73, 1.697], [13.704, 10.453, 13.981], [12.764, 12.891, 4.86], [11.191, 7.59, 9.655], [8.218, 7.673, 7.606], [9.287, 10.986, 5.059]], "Se": [[2.913, 2.348, 10.845], [0.993, 8.542, 4.62], [8.522, 6.829, 1.32], [7.536, 0.849, 5.164], [4.552, 9.386, 4.796], [0.131, 12.538, 2.82], [0.409, 7.379, 9.526], [14.077, 1.918, 9.203], [8.676, 4.742, 5.031], [3.026, 7.123, 1.205], [10.203, 13.548, 6.281], [8.334, 4.454, 11.135], [6.413, 10.118, 1.602], [7.071, 11.279, 6.853], [5.123, 11.179, 12.042], [0.592, 5.196, 6.293], [4.377, 5.652, 4.799], [6.819, 14.326, 10.521], [1.868, 14.043, 13.983], [3.446, 12.164, 2.232], [10.495, 6.384, 7.445], [8.72, 8.422, 4.282], [2.222, 12.3, 9.969], [14.239, 11.858, 6.867], [12.253, 6.632, 4.052], [2.864, 2.31, 6.894], [4.304, 1.729, 3.485], [11.806, 11.906, 0.65], [5.617, 2.525, 13.327], [1.914, 9.535, 12.19], [10.695, 10.367, 7.927], [5.301, 7.723, 12.77], [12.452, 8.477, 12.765], [14.303, 8.935, 1.628], [10.507, 13.963, 2.737], [11.756, 5.415, 11.037], [3.958, 13.013, 6.796], [4.218, 9.095, 8.668], [12.015, 2.945, 5.82], [6.658, 13.531, 0.149], [4.126, 5.531, 8.591], [11.916, 10.491, 4.028]]}}, "structure_relaxed_by_dft": {"cubic_cell_side_angstrom": 14.33, "positions_angstrom": {"As": [[14.259, 5.649, 11.173], [14.308, 7.006, 13.324], [10.104, 13.19, 11.067], [1.357, 1.08, 1.499], [13.698, 1.807, 4.728], [2.026, 12.771, 4.17], [7.867, 2.349, 1.842], [1.511, 3.339, 0.292], [12.218, 10.771, 9.743], [0.648, 0.764, 12.081], [13.85, 2.616, 13.332], [12.773, 5.507, 0.301], [8.566, 12.512, 2.83], [7.213, 10.24, 12.598], [5.436, 4.324, 0.497], [13.29, 1.104, 0.94], [7.529, 5.376, 13.876], [10.539, 10.796, 11.618], [0.128, 4.637, 1.922], [10.587, 1.465, 9.249], [5.901, 2.629, 4.923], [9.255, 3.707, 0.242], [12.271, 13.307, 9.772], [11.151, 2.16, 11.592], [7.004, 4.172, 3.302], [1.47, 3.301, 5.257], [11.166, 0.028, 12.964], [8.628, 7.64, 10.385], [13.216, 13.339, 12.077], [8.452, 10.132, 10.438], [8.263, 12.342, 13.424], [8.832, 2.355, 12.464], [5.931, 1.804, 9.258], [12.783, 2.877, 2.598]], "Sb": [[4.898, 13.716, 12.367], [5.192, 3.694, 11.049], [2.806, 6.648, 6.72], [3.59, 5.695, 13.429], [4.715, 11.657, 8.937], [8.333, 3.002, 8.805], [1.749, 13.766, 7.759], [12.273, 3.429, 8.42], [8.866, 12.34, 8.207], [3.599, 9.291, 14.168], [2.233, 10.513, 5.799], [9.385, 10.726, 1.013], [12.768, 8.611, 5.607], [2.947, 7.765, 10.558], [1.774, 3.625, 8.975], [6.953, 4.98, 6.999], [6.713, 7.801, 2.773], [3.116, 4.133, 3.159], [9.528, 1.776, 3.868], [5.456, 11.43, 3.717], [12.011, 7.748, 1.686], [13.695, 10.497, 13.978], [12.686, 13.002, 4.806], [11.24, 7.555, 9.677], [8.283, 7.546, 7.658], [9.301, 11.016, 5.02]], "Se": [[2.98, 2.277, 10.854], [0.869, 8.525, 4.733], [8.487, 7.015, 1.005], [7.445, 0.81, 5.154], [4.31, 9.298, 4.56], [0.106, 12.682, 2.748], [0.441, 7.365, 9.496], [14.127, 1.765, 9.092], [8.663, 4.816, 4.985], [2.888, 7.04, 1.18], [10.163, 13.534, 6.269], [8.357, 4.319, 11.044], [6.37, 10.113, 1.582], [7.041, 11.14, 6.871], [5.043, 11.08, 11.951], [0.581, 5.183, 6.364], [4.424, 5.663, 4.808], [6.767, 14.278, 10.558], [1.907, 14.054, 13.941], [3.476, 12.353, 2.306], [10.583, 6.296, 7.455], [8.696, 8.47, 4.253], [2.289, 12.379, 9.89], [14.201, 11.997, 6.835], [12.193, 6.632, 4.039], [2.958, 2.386, 6.859], [4.254, 1.805, 3.329], [11.698, 11.912, 0.553], [5.675, 2.447, 13.338], [1.861, 9.553, 12.191], [10.683, 10.361, 7.942], [5.241, 7.695, 12.84], [12.437, 8.485, 12.8], [14.287, 9.036, 1.694], [10.475, 13.945, 2.633], [11.84, 5.404, 11.068], [4.036, 12.968, 6.682], [4.253, 9.045, 8.655], [12.009, 3.069, 5.78], [6.41, 13.415, 0.155], [4.097, 5.486, 8.679], [11.862, 10.562, 3.955]]}}, "run_times": ["melt and quench on a learned NEP in LAMMPS, and an anneal on PET-MAD-S 1.6, 6 runs (98 to 102 atoms): 1,310 to 1,411 s each on 4 vCPUs (AMD EPYC).", "r²SCAN+rVV10 relaxation in VASP, 6 runs (98 to 102 atoms): 488 to 1,453 s each on 16 vCPUs (AMD EPYC, Intel Xeon).", "r²SCAN response to a field in VASP, 3 runs (98 to 102 atoms): 1,302 to 6,201 s each on 16 vCPUs (AMD EPYC, Intel Xeon).", "r²SCAN+rVV10 force constants in VASP, 3 runs (98 to 102 atoms): 456 to 1,061 s each on 16 vCPUs (AMD EPYC, Intel Xeon).", "r²SCAN+rVV10 elastic constants in VASP, 6 runs (98 to 102 atoms): 638 to 1,163 s each on 16 vCPUs (AMD EPYC, Intel Xeon).", "HSE06 levels in VASP, 4 runs (98 to 102 atoms): 212 to 258 s each on 16 vCPUs (AMD EPYC).", "r²SCAN optical spectrum in VASP, 4 runs (98 to 102 atoms): 411 to 770 s each on 16 vCPUs (AMD EPYC, Intel Xeon).", "r²SCAN response to a field in VASP, with no result: 4,260 s on 16 vCPUs (AMD EPYC)."]}